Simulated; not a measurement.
{"property": "capture of carriers at a defect's level", "host": "β-Ga₂O₃", "formula": "Ga2O3", "space_group": "C2/m", "defect": "Ge on a site of Ga next to Mg on a site of Ga", "symbol": "Ge_Ga–Mg_Ga", "level": "(+1/0)", "lies_on": "site 1 of Ga's 2 kinds (4 O at a mean 1.84 Å in the crystal) and site 2 of Ga's 2 kinds (6 O at a mean 2.00 Å in the crystal)", "series": ["Capture at the levels of Ge_Ga–Mg_Ga in β-Ga₂O₃", "Capture at the (+1/0) level of Ge_Ga in β-Ga₂O₃, alone and with a neighbouring defect", "Capture at the (+1/0) level of Mg_Ga in β-Ga₂O₃, alone and with a neighbouring defect"], "method": "Every value is calculated by DFT, and not measured, in our plane-wave PAW DFT code. Each is under its method's name: the screened hybrid HSE06; DD-r²SCAN, which is r²SCAN with a share of 1/ε∞ = 0.265 of unscreened exact exchange; the middle-range hybrid HISS; or plain r²SCAN, whose gap is too narrow. The cell has 170 sites, on r²SCAN's lattice, with one mean-value k-point and smooth cutoffs centred on 510 eV (HSE06 and HISS) and 540 eV (DD-r²SCAN and r²SCAN). Each charge's start came from a search of many sites, shapes and spins in r²SCAN and HSE06, on an earlier build. HSE06 relaxed those starts. To find two states that a downhill path joins, one charge's structure is then given the other charge and relaxed. Each method relaxed both states at those spins, and followed each along the line through the minima, with closed shells kept unpolarised. Lower electronic states were searched for at both minima's structures, and not at the other points. The points take a looser SCF tolerance than the default, which moved a test's energy by under 0.2 meV. Where the carrier leaves its orbital on the defect, the difference of the two curves is extended as a straight line. Levels have Kumagai and Oba's correction (Phys. Rev. B 89, 195205), and count from that method's own band edges. The ions beyond the cell are added, as a second vibration that a point charge displaces, to the relaxation energies, Huang–Rhys factors, light, barriers and cross-sections. Cross-sections follow Alkauskas, Yan and Van de Walle (Phys. Rev. B 90, 075202), on each method's anharmonic curves. All take HSE06's electron–phonon coupling with the bands within 26 meV of the edge, uncorrected for the cell's charge, and a point charge's Sommerfeld factor at HSE06's harmonic mean mass. That analysis is by our own code. There is no spin–orbit coupling, dispersion term, vibrational entropy or narrowing of the gap by vibrations.", "lab_check": {"result": "This kind missed most of the marks that were set before it was compared with measurements. Only its levels passed. The figures are HSE06's, mostly for Si, Ge and GaN, and no gate oxide or silicon nitride was checked.", "levels": "Passed in HSE06 and DD-r²SCAN, and missed in the other two. 55 of 57 were found, and missed by 0.13 eV on average (10% of the gap), and by up to 0.67. DD-r²SCAN's missed by 0.13, HISS's by 0.18 and r²SCAN's by 0.28. Differences within a host missed by 0.14 eV, which is 90% of their mean size, though those over 0.2 eV had the right sign in 93% of pairs. The only three in oxides (Ga₂O₃ and ZnO) were all about 0.4 eV too shallow (34 to 71% of their depth). HSE06's gaps of GaN and AlN are 8% too narrow, and the other hybrids' 5 to 16% too wide. Oxides' gaps may be further off.", "relaxation_energies": "Missed. 20 were too large by 0.17 eV on average (53% of the measured mean), as an offset and not a factor, and the other hybrids' were larger still. In GaN about 0.07 eV of that comes from how the measured ones are defined. Changes within a host were good to 28%, and those over 0.1 eV had the right sign in 96% of pairs. Ten phonon energies were 37% too low, largely as they leave out the ions beyond the cell.", "light": "Missed. All 16 energies were too low, by 0.45 eV on average (17%; DD-r²SCAN's missed by 12% and HISS's by 11%) and by up to 1.3 in ZnO, though changes over 0.2 eV within a host all had the right sign. Ten widths in GaN were within 11% on average, but their order was unreliable.", "cross_sections": "Missed badly. 30 of 44 got a value. The 16 that release under three times their relaxation energy were off by a median factor of 10, and by up to 10⁵. The other 14 were off by a median factor of about 6,000, and by up to 10¹⁰ or more, nearly all too low, as were all 7 at attractive centres.", "barriers": "Missed. The cross-sections' own had a value for only 11, which missed by 0.02 eV on average, or as much as their size. Of the 16 classical barriers on the curves, 8 were under 0.1 eV, and the rest were 0.12 to 2.3 eV. So a high barrier or a small cross-section here doesn't show that the real capture is slow."}, "known_error": "A random sample, of 69 levels of 25 defects, was repeated in HSE06 in a cell about twice as large, at one k-point. In gaps over 2 eV the levels moved by 0.3% of the gap on average, the relaxation energies by 1.5% of their mean and the barriers by 5% of theirs. In narrower gaps those were 1.3%, 7% and 27%, the last mostly in a few cases. Cross-sections typically moved under twofold, but at worst by over 10⁵ (in Ge). By the later, fuller set of those repeats, about one in nine distances between the minima, and one in seven Huang–Rhys factors, moved by 10% or more. Searching 26 crossings in all coordinates changed their barriers by about 20% of their mean, and lowered 5 by over 0.1 eV. In a small cell, VASP's HSE06 repeated 172 sums of the two relaxation energies to 0.3% of their mean in the wider gaps, and to 0.5% in the narrower. In one more it ended in another electronic state, and was 55% higher. A barrier that rests on an extended curve is rough. Searching 61 defects again, with three times the random moves, found a lower state at 7 of their 183 stable charges (4%).", "definitions": "Q is the mass-weighted distance along the straight line from the higher charge's minimum (x = 0) to the lower's (x = 1). A charge's relaxation energy is its energy at the other's structure above its own minimum. Its phonon energy is from the cell's curvature along Q about that minimum, and its Huang–Rhys factor counts the phonons in its relaxation. A barrier on the curves is the least classical energy at which the two states meet, with the carrier at its band's edge. Tunnelling or a crossing off the line can make a real activation energy far lower, and a repulsive centre's field adds to it. Marcus's is (released − λ)²/4λ, for the mean relaxation energy λ, where the two are within twofold. A capture is inverted if it releases more than the final charge's relaxation energy. Light's energies are vertical ones, between the level and that band's edge. They're given where they lie in the gap and both charges keep the carrier on the defect, and don't show that it glows. A width is at half height, for a Gaussian. It takes one vibration along the line for all those in the cell, and so is narrower than they would give wherever soft and stiff ones both take part. A cross-section is for direct capture by many phonons alone, into one final structure, and is the coefficient over √(3kT/m), with the density-of-states mass. It leaves out capture through excited or hydrogen-like states, other vibrations, Auger capture and light, so a real one can be far larger. The carrier is taken to be in its band, though many oxides trap holes by themselves. A host's atom between the sites, with an empty site beside it, has sometimes just swung aside by about 1 Å, with its bonds whole. A small v is a vacancy.", "notes_with_values_in_HSE06_unless_they_name_another_method": ["In this host HSE06 traps a hole with no defect, about 0.24 eV from its band's edge. So a defect binds one only by as much as its level is deeper than that.", "Some of these results are doubtful; see the notes after them."], "band_gap_eV": {"HSE06": 4.21, "DD-r²SCAN": 5.54, "HISS": 5.39, "r²SCAN": 3.02}, "level_above_valence_band_eV": {"HSE06": 0.48, "DD-r²SCAN": 1.16, "HISS": 0.95, "r²SCAN": -0.08}, "distance_between_the_minima_u½Å": {"HSE06": 2.31, "DD-r²SCAN": 2.41, "HISS": 2.48, "r²SCAN": 0.85}, "longest_move_of_an_atom_Å": {"HSE06": 0.26, "DD-r²SCAN": 0.22, "HISS": 0.2, "r²SCAN": 0.05}, "part_of_each_relaxation_energy_from_ions_beyond_the_cell_eV": 0.3, "states": [{"charge": 1, "net_spin_μB": 1, "structure_in_HSE06": "One Ge lies on a 4-fold site of Ga, with 4 O at 1.73 to 1.77 Å. One Mg lies on a 6-fold site of Ga, with 6 O at 1.99 to 2.11 Å. Those two atoms are 3.35 Å apart.", "relaxation_is_a_rough_one_from_an_extended_curve_in": "HSE06 and r²SCAN", "relaxation_energy_eV": {"HSE06": 0.91, "DD-r²SCAN": 1.11, "HISS": 1.23, "r²SCAN": 0.37}, "phonon_energy_meV": {"HSE06": 37, "DD-r²SCAN": 36, "HISS": 36, "r²SCAN": 26}, "Huang_Rhys_factor": {"HSE06": 20.0, "DD-r²SCAN": 26.0, "HISS": 29.0, "r²SCAN": 6.5}}, {"charge": 0, "net_spin_μB": 0, "structure_in_HSE06": "One Ge lies on a 4-fold site of Ga, with 4 O at 1.73 to 1.78 Å. One Mg lies on a 6-fold site of Ga, with 6 O at 1.99 to 2.13 Å. Those two atoms are 3.32 Å apart.", "relaxation_energy_eV": {"HSE06": 1.42, "DD-r²SCAN": 1.43, "HISS": 1.48, "r²SCAN": 0.43}, "phonon_energy_meV": {"HSE06": 40, "DD-r²SCAN": 42, "HISS": 42, "r²SCAN": 40}, "Huang_Rhys_factor": {"HSE06": 32.0, "DD-r²SCAN": 31.0, "HISS": 32.0, "r²SCAN": 7.1}}], "electron_capture": {"reaction": "Ge_Ga–Mg_Ga(+1) + e⁻ → Ge_Ga–Mg_Ga(0)", "centre": "attractive", "energy_released_eV": {"HSE06": 3.73, "DD-r²SCAN": 4.38, "HISS": 4.44, "r²SCAN": 3.1}, "barrier_rests_on_an_extended_curve_in": "r²SCAN", "barrier_on_the_curves_eV": {"r²SCAN": "2.2 to over 2.5, by where the extension begins"}, "Marcus's_barrier_eV": {"HSE06": 1.41, "DD-r²SCAN": 1.91, "HISS": 1.75, "r²SCAN": "over 2.5"}, "emitted_light_eV": {"HSE06": 2.31, "DD-r²SCAN": 2.95, "HISS": 2.95, "r²SCAN": 2.66}, "its_width_at_0_K_eV": {"HSE06": 0.68, "DD-r²SCAN": 0.63, "HISS": 0.64, "r²SCAN": 0.42}, "absorbed_light_that_frees_the_carrier_eV": {"DD-r²SCAN": 5.48}, "doubts_on_the_cross_section": "An attractive centre often captures much faster through its hydrogen-like states.", "direct_multiphonon_cross_section_at_300_K_cm²": {"HSE06": 1e-22, "DD-r²SCAN": "under 1e-24", "HISS": "under 1e-24"}, "in_HSE06": {"coupling_eV_per_u½Å": 0.0098, "coupling_taken_at": "Ge_Ga–Mg_Ga(+1)", "Sommerfeld_factor_at_300_K": 7.7, "coefficient_at_300_K_cm³_per_s": 2.4e-15, "cross_section_cm²": {"150 K": 5.9e-24, "450 K": 1.6e-21}, "its_activation_energy_near_300_K_eV": 0.16}}, "hole_capture": {"reaction": "Ge_Ga–Mg_Ga(0) + h⁺ → Ge_Ga–Mg_Ga(+1)", "centre": "neutral", "energy_released_eV": {"HSE06": 0.48, "DD-r²SCAN": 1.16, "HISS": 0.95, "r²SCAN": -0.08}, "barrier_rests_on_an_extended_curve_in": "HSE06, DD-r²SCAN and r²SCAN", "barrier_on_the_curves_eV": {"HSE06": 0.07, "DD-r²SCAN": 0.0, "HISS": 0.02}, "Marcus's_barrier_eV": {"HSE06": 0.1, "DD-r²SCAN": 0.0, "HISS": 0.03, "r²SCAN": 0.14}, "emitted_light_eV": {"DD-r²SCAN": 0.06}, "absorbed_light_that_frees_the_carrier_eV": {"HSE06": 1.9, "DD-r²SCAN": 2.6, "HISS": 2.44, "r²SCAN": 0.36}, "doubts_on_the_cross_section": "A value over 1.1e-14 cm² passes what s-wave scattering allows at 300 K, so it only shows that the capture is very fast.", "direct_multiphonon_cross_section_at_300_K_cm²": {"HSE06": 7.1e-15, "DD-r²SCAN": 7.1e-14, "HISS": 3.8e-14, "r²SCAN": 4.8e-17}, "its_range_among_the_hybrids_in_decades": 1.0, "in_HSE06": {"coupling_eV_per_u½Å": 0.054, "coupling_taken_at": "Ge_Ga–Mg_Ga(+1)", "Sommerfeld_factor_at_300_K": 1.0, "coefficient_at_300_K_cm³_per_s": 4.3e-08, "cross_section_cm²": {"150 K": 6.3e-15, "450 K": 8.3e-15}, "its_activation_energy_near_300_K_eV": 0.01}}, "agreement_between_methods": {"the_level_lies": {"in the gap's lower half": "HSE06, DD-r²SCAN and HISS", "outside the gap": "r²SCAN"}, "the_lower_barrier_on_the_curves_is": {"the hole's": "HSE06, DD-r²SCAN and HISS"}, "the_electron's_capture_is": {"inverted": "HSE06, DD-r²SCAN, HISS and r²SCAN"}, "the_hole's_capture_is": {"not inverted": "HSE06, HISS and r²SCAN", "inverted": "DD-r²SCAN"}, "range_of_λ_among_the_hybrids_as_percent_of_its_mean": 15}, "atoms_in_HSE06": {"orbital_that_takes_the_carrier": "By Löwdin's projections at x = 0.5 and one k-point, which can make like atoms differ, it has 48% on O7 (mostly p) and 29% on O10 (mostly p), and 5% on the half of the atoms that is furthest from the defect.", "bonds_and_near_distances_that_change_most_Å_from_+1_to_0": ["O7–O10 2.34 → 2.83", "O7–Mg1 2.095 → 1.990", "O10–Ga5 2.041 → 1.940", "O7–Ga4 1.895 → 1.803", "Ga3–O7 1.896 → 1.805", "Ga1–O10 1.907 → 1.842", "Ga2–O10 1.905 → 1.841"], "columns": "atom | place at x = 0, in Å from the defect's middle | move to x = 1, in Å | moments at x = 0 and 1, in μB | Bader charges likewise", "nearest_atoms": ["Ge1 | 0.09 0.78 1.48 | 0.00 0.00 0.00 | 0.00 0.00 | 2.51 2.51", "Mg1 | -0.09 -0.78 -1.48 | 0.07 -0.01 0.02 | 0.00 0.00 | 1.76 1.76", "O1 | -0.35 0.81 -0.19 | -0.04 0.01 0.01 | 0.01 0.00 | -1.37 -1.37", "O2 | 1.04 2.23 1.79 | 0.00 0.00 0.00 | 0.00 0.00 | -1.33 -1.33", "O3 | 1.04 -0.69 1.73 | -0.01 0.00 0.04 | 0.01 0.00 | -1.33 -1.33", "O4 | -1.19 0.76 2.71 | 0.00 0.01 0.01 | 0.00 0.00 | -1.34 -1.34", "O5 | -0.35 -2.32 -0.26 | -0.06 -0.02 0.01 | 0.01 0.00 | -1.40 -1.40", "O6 | -2.00 -0.75 -2.17 | 0.04 0.00 0.00 | 0.00 0.00 | -1.40 -1.39", "O7 | 2.00 -0.75 -1.30 | -0.06 0.00 0.23 | 0.54 0.00 | -1.01 -1.39", "O8 | 0.11 -2.35 -2.87 | 0.02 0.00 -0.01 | 0.00 0.00 | -1.39 -1.39", "O9 | 0.11 0.83 -2.83 | 0.03 0.00 -0.01 | 0.00 0.00 | -1.38 -1.39", "O10 | 2.41 -0.76 -3.60 | 0.06 0.00 -0.25 | 0.36 0.00 | -1.11 -1.34", "Ga1 | 1.44 -2.32 -4.12 | 0.04 0.04 -0.02 | 0.00 0.00 | 1.98 1.98", "Ga2 | 1.44 0.80 -4.10 | 0.04 -0.03 -0.02 | 0.00 0.00 | 1.98 1.98", "Ga3 | 2.94 -2.33 -0.84 | -0.06 0.06 0.02 | 0.01 0.00 | 1.98 1.98", "Ga4 | 2.96 0.81 -0.83 | -0.06 -0.06 0.02 | 0.01 0.00 | 1.98 1.98", "Ga5 | 4.45 -0.76 -3.50 | -0.07 0.00 -0.02 | 0.00 0.00 | 2.05 2.05"]}, "curves_in_HSE06": {"columns": "x | Q in u½Å | the cell's energy in eV above its own minimum, of Ge_Ga–Mg_Ga(+1) | of Ge_Ga–Mg_Ga(0). Brackets mark a point that the curve leaves out, as one charge's electrons are changing their state there or before it, and a dash one that wasn't obtained.", "points": ["-1.38 | -3.20 | 2.650 | (7.255)", "-1.09 | -2.51 | 1.451 | (5.674)", "-0.76 | -1.77 | 0.640 | 3.908", "-0.42 | -0.97 | 0.174 | 2.397", "0.00 | 0.00 | 0.000 | 1.118", "0.25 | 0.58 | 0.051 | 0.610", "0.50 | 1.16 | 0.189 | 0.264", "0.75 | 1.74 | 0.372 | 0.064", "1.00 | 2.31 | (0.513) | 0.000", "1.37 | 3.16 | (0.686) | 0.131", "1.79 | 4.14 | – | 0.587", "2.23 | 5.17 | – | 1.386", "2.71 | 6.28 | – | 2.586"]}, "host_crystal": {"primitive_cell_Å": ["0.0000 3.0398 0.0000", "-1.3888 0.0000 5.6410", "6.1283 -1.5199 0.0022"], "supercell_matrix": [[-2, -2, -1], [-4, 1, 0], [1, -1, -2]], "nearest_image_Å": 12.6, "means_over_directions_in_r²SCAN": {"optical_permittivity": 3.78, "static_permittivity": 11.0, "mean_longitudinal_optical_phonon_meV": 80}, "masses_of_one_band_and_valley_in_HSE06": {"electron": {"density_of_states": 0.27, "harmonic_mean": 0.27}, "hole": {"density_of_states": 3.7, "harmonic_mean": 3.6}}}, "notes_on_the_results": {"notes_with_values_in_HSE06_unless_they_name_another_method": ["In DD-r²SCAN the carrier changes its orbital on the defect between the minima. The curves keep to one orbital, so barriers beyond that change are less sure.", "In r²SCAN the level lies outside the gap, so one of the two charges would give up its carrier to a band."]}, "run_times": ["HSE06 relaxation and search for lower electronic states in our DFT code, 3 runs (170 atoms): 21 to 30 s each on one H100.", "HSE06 in our DFT code: both charges' relaxations, the points of both curves, and the searches for lower electronic states (170 atoms): 191 s on one H100.", "HSE06 relaxation of the perfect supercell, and band edges in the primitive cell, in our DFT code (170 atoms): 19 s on one H200.", "HSE06 electron–phonon couplings with the band edges in our DFT code (170 atoms): 151 s on one H100.", "DD-r²SCAN in our DFT code: both charges' relaxations, the points of both curves, and the searches for lower electronic states (170 atoms): 270 s on one H100.", "DD-r²SCAN relaxation of the perfect supercell, and band edges in the primitive cell, in our DFT code (170 atoms): 17 s on one H200.", "HISS in our DFT code: both charges' relaxations, the points of both curves, and the searches for lower electronic states (170 atoms): 330 s on one H100.", "HISS relaxation of the perfect supercell, and band edges in the primitive cell, in our DFT code (170 atoms): 51 s on one H200.", "r²SCAN in our DFT code: both charges' relaxations, the points of both curves, and the searches for lower electronic states (170 atoms): 798 s on 32 vCPUs (Intel Xeon 6975P-C).", "r²SCAN relaxation of the perfect supercell, and band edges in the primitive cell, in our DFT code (170 atoms): 20 s on 32 vCPUs (AMD EPYC)."]}